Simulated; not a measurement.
{"formula": "Zr3Pd4Sb4", "space_group": "Pm", "property": "Mössbauer parameters", "of": {"nucleus": "121Sb"}, "method": {"name": "r²SCAN", "program": "dft", "known_error": "In our tests its isomer shifts missed 16 measured ones by 0.5 mm/s on average, and its quadrupole couplings missed 83 measured ones of various elements, three of them Sb's, by 10% in the median."}, "notes": ["The parameters are for atoms at rest. Velocities are for the γ ray of 37.13 keV. The coupling is eQVzz, for the ground level's tabulated quadrupole moment Q of −543 mb (Stone, IAEA, INDC(NDS)-0833, 2021). A site's number counts its element's sites in the structure's order.", "The isomer shift is against InSb, from the density at the nucleus by a straight line that is fitted to the measured shifts of 16 sites. In our tests that line put InSb itself at +0.47 mm/s, and not at zero. How well it ranks similar crystals hasn't been tested.", "Spin–orbit coupling is left out, which can move the gradients at and beside Sb. In our tests it moved some heavy elements' by next to nothing, and Bi's in Bi₂Se₃ by over half."], "values": {"sites": {"Sb1": {"isomer_shift_mm_per_s": 1.72, "quadrupole_coupling_mm_per_s": 1.68, "Vzz_1e21_V_per_m2": -3.83, "asymmetry": 0.8, "Vzz_axis": "along b"}, "Sb2": {"isomer_shift_mm_per_s": 1.05, "quadrupole_coupling_mm_per_s": 10.1, "Vzz_1e21_V_per_m2": -23.0, "asymmetry": 0.77, "Vzz_axis": "towards a neighbouring Zr"}, "Sb3": {"isomer_shift_mm_per_s": 1.68, "quadrupole_coupling_mm_per_s": -7.18, "Vzz_1e21_V_per_m2": 16.4, "asymmetry": 0.17, "Vzz_axis": "towards a neighbouring Pd"}, "Sb4": {"isomer_shift_mm_per_s": 2.54, "quadrupole_coupling_mm_per_s": -3.61, "Vzz_1e21_V_per_m2": 8.23, "asymmetry": 0.45, "Vzz_axis": "at 54° to its shortest bond (to Pd)"}}, "mean_isomer_shift_mm_per_s": 1.75}, "structure": {"cell": {"a": 6.907, "b": 4.193, "c": 7.987, "beta": 90.66}, "sites": [["Zr", "1a", 0, 0, 0], ["Zr", "1a", 0.4883, 0, 0.1052], ["Zr", "1b", 0.5602, 0.5, 0.5006], ["Pd", "1a", 0.4128, 0, 0.7389], ["Pd", "1a", 0.8797, 0, 0.3647], ["Pd", "1b", 0.1815, 0.5, 0.2336], ["Pd", "1b", 0.6573, 0.5, 0.864], ["Sb", "1a", 0.2702, 0, 0.4256], ["Sb", "1a", 0.8088, 0, 0.6854], ["Sb", "1b", 0.2616, 0.5, 0.8998], ["Sb", "1b", 0.777, 0.5, 0.1824]], "relaxed_in": "r²SCAN", "starting_structure": "a calculated one from the Open Quantum Materials Database"}, "ground_state": {"method": "r²SCAN", "program": "dft", "energy_above_hull_meV_per_atom": 75, "magnetic_order": "none"}, "notes_on_the_results": {"notes": ["By Löwdin's projections, Sb2's valence shell holds 1.58 s and 3.61 p electrons, of which the p orbital along the axis of Vzz holds 1.31 electrons, and the two across it 1.15 each on average; Sb3's valence shell holds 1.52 s and 3.65 p electrons, of which the p orbital along the axis of Vzz holds 1.14 electrons, and the two across it 1.25 each on average; Sb4's valence shell holds 1.48 s and 3.75 p electrons, of which the p orbital along the axis of Vzz holds 1.23 electrons, and the two across it 1.26 each on average. These counts move charge from anions to cations, so they compare only between sites with like neighbours, and to about 0.03 electron. In our tests an imbalance of under 0.2 electron followed the gradient poorly. In a few test crystals an s electron was worth about −19 mm/s of shift, and a p electron +1.", "The remaining notes are on the crystal's structure and ground state.", "The crystal lies 75 meV per atom above another structure of this formula, one from OQMD in space group I-42m."]}, "run_times": {"this_property": ["r²SCAN single point with electric field gradients, 2 runs (11 atoms): 24 s (378 k-points) and 43 s (792 k-points) on 16 vCPUs (AMD EPYC).", "r²SCAN single point (11 atoms, 378 k-points): 34 s on 16 vCPUs (AMD EPYC).", "Together these used 27 vCPU-minutes."]}}